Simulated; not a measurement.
{"material": "amorphous Mg₁O₀.₈₆N₀.₁ on GaAs", "family": "amorphous insulators on silicon, germanium and other cubic channels", "design": {"channel": "GaAs", "host": "Mg", "guest": null, "share": 0.4, "nitrogen": 0.1}, "what": "band alignment of amorphous Mg₁O₀.₈₆N₀.₁ and GaAs(001), as the mean of 10 stacks", "method": "A stack is periodic, with two abrupt interfaces on GaAs(001), and has no native oxide, interlayer, hydrogen or fixed charge. Both of the channel's faces end in Ga. The insulator has just enough extra anions to take the electrons of the faces' cut bonds. The insulator was melted and quenched between the faces by the learned potential PET-MAD, with every mass set to 25 u, under restraints that keep the channel whole, its back bonds free of anions, the anions apart and the film unpolarised. Then r²SCAN relaxed it for up to about eight steps at one k-point, with the channel's inner planes held, and lined up the two sides by the potentials at their atoms. The insulator's edges are medians over 6 cells of the glass alone, which PET-MAD quenched and r²SCAN relaxed. They are from PBE0 with 1/ε∞ of exact exchange, in one snapshot of PET-MAD's zero-point and 300 K vibrations. The channel's edges are HSE06's at r²SCAN's lattice, with the valence edge raised as spin–orbit coupling raises r²SCAN's. The code is our DFT code, but for the channel's lattice and spin–orbit shift and the glass's ε∞, which are VASP's. The optical permittivity is from r²SCAN in VASP.", "check_against_measurements": {"summary": "This method failed its check, against internal photoemission from one group on 12 channels and photoemission from seven groups on silicon. Between channels, a change in the insulator's conduction edge over the channel's valence edge was 0.68 eV off (root mean square), where 0.5 was allowed and predicting no change gives 0.70. A change of insulator was 0.69 eV off for electrons, against 0.64, and 0.87 for holes, against 0.92. Without silica, both were about twice as far off as predicting no change. Against internal photoemission, the conduction edges of insulators other than silica lay 0.5 eV too low on silicon, on average, and 0.5 eV too high on germanium. Barriers for holes were 0.7 eV too high on average, and Al₂O₃'s and HfO₂'s on silicon 0.9 to 2.3 eV too high. Nine of the alloy channels weren't compared, SiGe among them. The channel's gap, which the barrier for electrons subtracts, is unchecked, as are the density, the permittivity and the bonds.", "properties": {}}, "caveats": ["The potential feels no long-range field, and it sets where the ions near the interface end up, and so the interface's dipole. Melting eight pairs again in r²SCAN moved their mean barriers by up to 0.7 eV, and the standard errors leave that out.", "A stack has a gap if r²SCAN gives it over 0.3 eV at its one k-point. The others are averaged in, and the mean is unsound if they are the majority.", "By our own rule, a cell is partly crystallised if its cations' strongest Bragg peak is over half a perfect crystal's. Glassy ones have 0.15 to 0.4 of it, and some lie between.", "The hybrid's gaps of these glasses can miss those of real films by about 2 eV either way. Silica's is 9.9 eV against a measured 8.9 (Afanas'ev and Stesmans, 2000)."], "percent_of_stacks_with_a_gap": 90.0, "channel_gap_ev": 1.231, "values": {"electron_barrier_ev": 1.201, "hole_barrier_ev": 1.752, "insulator_gap_ev": 4.185, "density_g_cm3": 2.93, "optical_permittivity": 3.139}, "standard_errors_of_sampling": {"electron_barrier_ev": 0.106, "hole_barrier_ev": 0.165, "insulator_gap_ev": 0.167, "density_g_cm3": 0.087, "optical_permittivity": 0.026}, "standard_deviation_between_stacks_ev": 0.262, "with_the_glass_edges_from": {"r2scan": {"electron_barrier_ev": 0.675, "hole_barrier_ev": 0.471}, "hse06": {"electron_barrier_ev": 0.781, "hole_barrier_ev": 1.137}, "dielectric_dependent_pbe0_at_rest": {"electron_barrier_ev": 1.29, "hole_barrier_ev": 1.932}}, "partly_crystallised_but_counted_with_the_rest": {"stacks": "0 of 10", "cells_of_the_glass": "1 of 6"}, "definitions": "The barrier for holes is the channel's valence edge less the insulator's, and that for electrons is the insulator's conduction edge less the channel's. By our own rule, the glass's valence edge passes over one filled level for every 20 anions, which in oxides usually puts it 0.2 to 0.7 eV under the highest, and with nitrogen can put it further. Its conduction edge passes over up to as many empty levels that are spread over fewer than ten atoms.", "run_times": ["r²SCAN and HSE06 on the channel's crystal in our DFT code (8 atoms): 46 s on 16 vCPUs (Intel Xeon).", "melt, quench and vibrations of the glass with PET-MAD, 6 runs (133 atoms): 2,557 to 3,021 s each on 4 vCPUs (AMD EPYC).", "r²SCAN relaxation of the glass in our DFT code, 6 runs (133 atoms): 213 to 528 s each on 16 vCPUs (AMD EPYC).", "levels of the glass in our DFT code, once with HSE06 and twice with dielectric-dependent PBE0, 6 runs (133 atoms): 305 to 602 s each on 16 vCPUs (AMD EPYC).", "melt and quench of the insulator on the channel with PET-MAD, 10 runs (271 atoms): 662 to 1,746 s each on 16 vCPUs (AMD EPYC, Intel Xeon).", "r²SCAN relaxation of the stack in our DFT code, 10 runs (271 atoms): 202 to 1,113 s each on 16 vCPUs (AMD EPYC, Intel Xeon)."]}